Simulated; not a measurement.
{"title": "The residual resistivity of W (bcc) with Ti on sites of W, 12.0 for each 100 of all its sites", "composition, at.%": {"W": 88.0, "Ti": 12.0}, "the perfect crystal": "W (bcc), Im-3m (229)", "series": ["The residual resistivity of W (bcc) with Ti on sites of W", "The residual resistivity of W (bcc) with defects, about 12 for each 100 of all the crystal's sites", "The residual resistivity of metals with Ti on sites of the host, about 12 for each 100 of all the crystal's sites"], "method": "The Kubo–Greenwood formula, summed by our own script on the levels and velocities of plane-wave PAW DFT in VASP 6.6.1, in r²SCAN, PBEsol and LDA, all on structures that PBEsol relaxed at 400 eV on 2×2×2 k-points. Each method has one self-consistent run on each cell, on 8 other inequivalent k-points, at 400 eV, with a Gaussian smearing of 0.1 eV and the PBE PAW datasets Ti_pv and W. The runs have no spin, and no moments were tried. A periodic cell conducts perfectly by itself, so each one's conductivity, as a mean over directions, was summed with an added scattering rate η of 0.1 to 0.5 eV (a Lorentzian's half width), and fitted to 1/(ρ + aη) + cη. The result is the cells' mean ρ, and the extrapolation is our own. The atoms are at rest, so it leaves out phonons, as well as grain boundaries, surfaces, spin–orbit coupling and localisation beyond the cell.", "structures found by": "Three supercells of different shapes each had 200 W sites. In each, 24 random W atoms were replaced by Ti. Each cell was shaken and relaxed on the learned potential PET-MAD, and PBEsol then relaxed its atoms and its cell. The disorder is frozen in, and wasn't annealed. We didn't calculate whether the crystal would hold so much, or would hold it in this form, so a real film may instead have other defects, clusters or a second phase.", "our tests": "We compared about 680 of our results with about 3 defects for each 100 sites, in PBEsol, with the dilute limit by another method and program, which they needn't match exactly. In hosts with ample carriers, about 530 defects with no spin gave a median of 0.99 times that limit, with four fifths between 0.78 and 1.22 times, and all between 0.3 and 2.5. Another 70 weak scatterers, whose limit is under 5 µΩ·cm, gave 0.8 to 2.3 times, and 34 that were run with spin 0.2 to 1.9. In semimetals and other hosts with few carriers, 46 gave 0.1 to 3.3 times. That leaves out the cases that we call unresolved and ten whose guests lay in another place, and no larger amount was compared. The functionals share these errors, so their spread is no bound on them.", "lab check": "This method narrowly passed its lab check on crystals. r²SCAN (or PBEsol, for three with moments) was off by a factor of 1.32 on average, where our limit for passing is 1.35, against the measured residual resistivities of 21 crystals with 2 to 26% of vacancies or solutes. It gave 0.6 to 1.3 times the measured value, but 3.5 times for one nitride whose perfect crystal is unstable. It put in the right order all ten pairs that differ only in amount, and whose measured values differ by over 20%. None had interstitials or exchanged atoms, and none was of NiAl, TiN, Ru, Mo, Rh or Ir.", "doubts": ["Spin–orbit coupling, which these values lack, raised the resistivity of a lone defect of their sort by 56% in our other runs.", "Some of these results are doubtful; see the notes after them."], "results": {"r²SCAN": {"the residual resistivity, in µΩ·cm": 14.3, "the same from each cell alone, µΩ·cm": [12.4, 18.4, 12.0], "the same from η of 0.2 to 0.6 eV, µΩ·cm": 17.9, "the same for the perfect crystal, which should give zero, µΩ·cm": 0.1, "states at the Fermi level, per eV and atom": 0.37, "the perfect crystal's states there": 0.4}, "PBEsol": {"the residual resistivity, in µΩ·cm": 12.5, "the same from each cell alone, µΩ·cm": [10.7, 16.1, 10.6], "the same from η of 0.2 to 0.6 eV, µΩ·cm": 15.5, "the same for the perfect crystal, which should give zero, µΩ·cm": 0.1, "states at the Fermi level, per eV and atom": 0.39, "the perfect crystal's states there": 0.44}, "LDA": {"the residual resistivity, in µΩ·cm": 10.9, "the same from each cell alone, µΩ·cm": [10.1, 12.4, 10.2], "the same from η of 0.2 to 0.6 eV, µΩ·cm": 13.5, "the same for the perfect crystal, which should give zero, µΩ·cm": 0.1, "states at the Fermi level, per eV and atom": 0.4, "the perfect crystal's states there": 0.45}}, "the methods' range, as % of their mean": 27, "the resistivity over the number of defects for each 100 of all the sites, µΩ·cm": {"r²SCAN": 1.2, "PBEsol": 1.0, "LDA": 0.91}, "each element's rough share of the states at the Fermi level within the atoms' spheres, in r²SCAN, %": {"W": 83, "Ti": 17}, "the relaxed cells, in PBEsol": {"density, g/cm³": 18.0, "the perfect crystal's density, g/cm³": 19.7, "swelling over the perfect crystal with as many sites, % by volume (unsure by 0.5 points or more)": -0.3, "the largest principal strain of any cell against the perfect crystal, at equal volumes, % (unsure by up to 2 points)": 0.1, "rms move of the atoms from their sites, Å": 0.02, "shortest and typical distance from an atom of the first element to the nearest of the second, Å": {"Ti–Ti": [2.73, 2.93], "Ti–W": [2.7, 2.71], "W–W": [2.68, 2.7]}}, "the first cell": {"vectors, Å": [[-3.149, -6.277, -12.552], [3.144, -12.562, 6.281], [-14.137, -1.572, 4.7]], "atoms, Å": [["Ti", -1.59, -14.14, -7.85], ["Ti", -12.58, -12.56, -6.29], ["Ti", -12.58, -18.85, -0.02], ["Ti", -9.43, -15.7, -3.15], ["Ti", -14.14, -14.12, -1.55], ["Ti", -9.43, -9.42, -6.28], ["Ti", -1.58, -7.85, -7.85], ["Ti", 0.0, -12.56, -3.13], ["Ti", -6.28, -15.71, 3.14], ["Ti", 0.0, -12.56, -0.01], ["Ti", -14.14, -7.84, -1.58], ["Ti", -12.56, -9.41, 0.02], ["Ti", -3.15, -6.28, -3.13], ["Ti", -3.14, -12.56, 3.14], ["Ti", -12.57, -9.41, 3.12], ["Ti", -10.99, -11.0, 4.71], ["Ti", -3.14, -6.28, -0.01], ["Ti", -6.28, -12.55, 6.28], ["Ti", -9.41, -6.28, 3.15], ["Ti", -6.3, -6.28, 3.14], ["Ti", -1.57, -1.56, -1.57], ["Ti", -9.42, -12.56, 9.43], ["Ti", -6.29, -9.43, 6.29], ["Ti", -1.56, -7.85, 4.71], ["W", -9.44, -18.83, -3.14], ["W", -7.83, -17.28, -4.69], ["W", -6.31, -15.7, -6.28], ["W", -6.29, -18.84, -3.14], ["W", -4.7, -17.27, -4.71], ["W", -3.16, -15.71, -6.26], ["W", -1.56, -17.28, -4.7], ["W", -14.14, -14.13, -4.69], ["W", -14.15, -17.25, -1.57], ["W", -12.57, -15.72, -3.14], ["W", -11.01, -14.12, -4.7], ["W", -9.45, -12.56, -6.29], ["W", -7.85, -10.99, -7.84], ["W", -6.29, -9.42, -9.41], ["W", -4.72, -7.85, -11.0], ["W", -10.99, -17.26, -1.55], ["W", -7.85, -14.12, -4.7], ["W", -6.3, -12.56, -6.27], ["W", -4.72, -11.0, -7.84], ["W", -3.16, -9.43, -9.42], ["W", -7.85, -17.27, -1.56], ["W", -6.3, -15.7, -3.14], ["W", -4.72, -14.13, -4.72], ["W", -3.14, -12.55, -6.26], ["W", -1.58, -10.98, -7.85], ["W", -4.71, -17.27, -1.57], ["W", -3.14, -15.7, -3.13], ["W", -1.58, -14.14, -4.72], ["W", 0.0, -15.68, -3.12], ["W", -15.71, -9.41, -6.28], ["W", -14.13, -7.86, -7.85], ["W", -14.15, -10.99, -4.72], ["W", -12.56, -9.43, -6.29], ["W", -11.0, -7.83, -7.85], ["W", -12.56, -12.56, -3.16], ["W", -11.0, -10.98, -4.69], ["W", -7.85, -7.84, -7.85], ["W", -6.3, -6.28, -9.41], ["W", -12.56, -15.72, 0.0], ["W", -11.01, -14.12, -1.56], ["W", -9.43, -12.57, -3.13], ["W", -7.85, -10.99, -4.7], ["W", -6.3, -9.42, -6.28], ["W", -4.7, -7.85, -7.86], ["W", -3.16, -6.28, -9.41], ["W", -11.0, -17.26, 1.58], ["W", -9.42, -15.7, -0.01], ["W", -7.85, -14.13, -1.56], ["W", -6.29, -12.56, -3.14], ["W", -4.71, -10.99, -4.71], ["W", -3.15, -9.42, -6.27], ["W", -7.86, -17.28, 1.57], ["W", -6.28, -15.7, 0.01], ["W", -4.72, -14.13, -1.58], ["W", -3.13, -12.56, -3.13], ["W", -1.59, -10.98, -4.7], ["W", -3.14, -15.7, 0.0], ["W", -1.58, -14.14, -1.57], ["W", 0.0, -15.68, 0.01], ["W", -14.14, -7.84, -4.7], ["W", -12.59, -6.28, -6.28], ["W", -14.14, -11.0, -1.57], ["W", -12.58, -9.42, -3.14], ["W", -11.0, -7.85, -4.71], ["W", -9.44, -6.28, -6.28], ["W", -12.56, -12.54, -0.01], ["W", -10.99, -10.99, -1.57], ["W", -9.43, -9.42, -3.15], ["W", -7.86, -7.85, -4.7], ["W", -6.29, -6.28, -6.28], ["W", -4.72, -4.71, -7.85], ["W", -12.56, -15.71, 3.15], ["W", -11.01, -14.14, 1.57], ["W", -9.42, -12.56, 0.01], ["W", -7.86, -10.99, -1.57], ["W", -6.28, -9.42, -3.13], ["W", -4.72, -7.85, -4.72], ["W", -3.14, -6.27, -6.26], ["W", -9.41, -15.7, 3.14], ["W", -7.87, -14.13, 1.57], ["W", -6.29, -12.56, -0.01], ["W", -4.72, -11.0, -1.57], ["W", -3.14, -9.41, -3.14], ["W", -1.56, -7.85, -4.72], ["W", -4.72, -14.13, 1.56], ["W", -3.14, -12.56, 0.02], ["W", -1.59, -10.98, -1.57], ["W", -0.01, -9.44, -3.13], ["W", -1.57, -14.14, 1.58], ["W", 1.58, -14.13, 1.59], ["W", -15.72, -6.29, -3.17], ["W", -12.56, -6.27, -3.15], ["W", -11.0, -7.85, -1.59], ["W", -9.42, -6.28, -3.14], ["W", -7.86, -4.71, -4.72], ["W", -12.56, -12.55, 3.13], ["W", -10.98, -11.01, 1.58], ["W", -9.43, -9.42, -0.01], ["W", -7.86, -7.85, -1.57], ["W", -6.28, -6.28, -3.14], ["W", -4.72, -4.71, -4.72], ["W", -11.01, -14.12, 4.7], ["W", -9.41, -12.56, 3.14], ["W", -7.85, -10.99, 1.57], ["W", -6.28, -9.42, 0.01], ["W", -4.73, -7.86, -1.57], ["W", -1.57, -4.7, -4.71], ["W", -9.42, -15.7, 6.28], ["W", -7.86, -14.14, 4.71], ["W", -6.27, -12.57, 3.15], ["W", -4.72, -10.99, 1.56], ["W", -3.14, -9.41, -0.01], ["W", -1.55, -7.85, -1.56], ["W", -4.71, -14.14, 4.71], ["W", -1.57, -10.99, 1.57], ["W", 0.0, -9.44, 0.01], ["W", -1.55, -14.13, 4.72], ["W", -0.01, -12.56, 3.13], ["W", 1.57, -10.99, 1.59], ["W", -14.15, -4.71, -1.57], ["W", -14.17, -7.84, 1.55], ["W", -12.56, -6.28, 0.0], ["W", -11.0, -4.72, -1.57], ["W", -10.99, -7.84, 1.56], ["W", -9.43, -6.28, 0.01], ["W", -7.86, -4.72, -1.58], ["W", -6.29, -3.13, -3.14], ["W", -9.43, -9.4, 3.13], ["W", -7.85, -7.87, 1.55], ["W", -6.28, -6.28, 0.0], ["W", -4.73, -4.7, -1.58], ["W", -3.14, -3.16, -3.14], ["W", -11.0, -14.13, 7.84], ["W", -9.4, -12.57, 6.3], ["W", -7.88, -11.0, 4.69], ["W", -6.28, -9.41, 3.15], ["W", -4.71, -7.85, 1.57], ["W", -1.56, -4.69, -1.56], ["W", -7.85, -14.15, 7.85], ["W", -4.71, -10.99, 4.7], ["W", -3.15, -9.44, 3.13], ["W", -1.57, -7.85, 1.59], ["W", -0.02, -6.28, 0.0], ["W", -3.16, -12.57, 6.27], ["W", -1.56, -10.98, 4.71], ["W", -0.01, -9.43, 3.13], ["W", -0.01, -12.57, 6.28], ["W", 1.59, -10.99, 4.72], ["W", -14.14, -4.71, 1.56], ["W", -12.55, -6.29, 3.14], ["W", -11.0, -4.71, 1.56], ["W", -9.42, -3.13, -0.01], ["W", -12.56, -9.41, 6.28], ["W", -11.01, -7.87, 4.71], ["W", -7.86, -4.7, 1.55], ["W", -6.29, -3.15, 0.0], ["W", -11.01, -11.0, 7.82], ["W", -9.4, -9.41, 6.27], ["W", -7.84, -7.87, 4.71], ["W", -4.7, -4.7, 1.57], ["W", -3.15, -3.16, 0.0], ["W", -7.86, -11.0, 7.85], ["W", -4.69, -7.85, 4.71], ["W", -3.16, -6.28, 3.13], ["W", -1.56, -4.71, 1.58], ["W", 0.0, -3.15, 0.0], ["W", 0.0, -6.28, 3.13], ["W", -12.57, -3.13, 3.13], ["W", -12.56, -6.28, 6.27], ["W", -11.01, -4.7, 4.69], ["W", -9.43, -3.15, 3.14], ["W", -7.85, -1.58, 1.58], ["W", -7.85, -4.69, 4.71], ["W", -6.29, -3.16, 3.14], ["W", -4.71, -1.57, 1.57], ["W", -0.01, -0.01, 0.0]]}, "notes_on_the_results": {"doubts": ["In r²SCAN, PBEsol and LDA a higher range of η moves the value by over 20%."]}, "run_times": ["relaxations with the learned potential PET-MAD, and not DFT, 4 runs (200 atoms): 20 to 29 s each on 4 vCPUs (AMD EPYC, Intel Xeon).", "PBEsol relaxation, in VASP, 5 runs (200 atoms): 498 to 2,039 s each on 32 vCPUs (AMD EPYC, Intel Xeon).", "r²SCAN single point with optical matrix elements, in VASP, 6 runs (200 atoms): 2,029 to 4,715 s each on 32 vCPUs (AMD EPYC, Intel Xeon).", "PBEsol single point with optical matrix elements, in VASP, 6 runs (200 atoms): 1,462 to 3,864 s each on 32 vCPUs (AMD EPYC, Intel Xeon).", "LDA single point with optical matrix elements, in VASP, 6 runs (200 atoms): 1,051 to 4,695 s each on 32 vCPUs (AMD EPYC, Intel Xeon)."]}